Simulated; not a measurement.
{"formula": "Ba2ScGeO6", "space_group": "Fm-3m", "property": "magnetic ordering temperature, exchange couplings and magnons", "method": {"name": "r²SCAN linear response, with a classical Monte Carlo", "program": "The DFT code and UppASD 6.0.2"}, "notes": ["These values belong to the calculated collinear order, which may well not be the real one, and another order would have others.", "The spins are turned slightly, with all the electrons free to relax, and the energy is mapped on E = −Σ J e·e over pairs of unit vectors, so a positive J favours parallel spins.", "The Curie–Weiss temperature is much rougher than an ordering temperature, and can have the wrong sign where couplings compete.", "A coupling's neighbours are the number of such pairs that an atom of its first site has, on average.", "The remaining notes are on the crystal's structure and ground state.", "r²SCAN can give a metal moments that are too large, or that the real one lacks, and can choose the wrong order."], "caution": "Some of these results are doubtful; see the notes after them.", "values": {"curie_temperature_K": 121, "mean_field_temperature_K": 161, "curie_weiss_temperature_K": 161, "model_keeps_the_order": true, "magnon_bandwidth_meV": 743, "spin_wave_stiffness_meV_Å2": 702, "exchange_stiffness_pJ_per_m": 2.1, "mean_spins_with_what_they_induce_μB": {"O": 0.17}, "chief_couplings": [{"pair": "O–O", "distance_Å": 2.71, "neighbours": 4, "J_meV": 4.15}, {"pair": "O–O", "distance_Å": 3.0, "neighbours": 4, "J_meV": 3.53}, {"pair": "O–O", "distance_Å": 3.84, "neighbours": 1, "J_meV": 5.21}, {"pair": "O–O", "distance_Å": 4.04, "neighbours": 4, "J_meV": 1.85}, {"pair": "O–O", "distance_Å": 4.95, "neighbours": 16, "J_meV": -0.81}, {"pair": "O–O", "distance_Å": 5.71, "neighbours": 8, "J_meV": 1.37}, {"pair": "O–O", "distance_Å": 5.71, "neighbours": 4, "J_meV": 0.22}]}, "structure": {"cell": {"a": 8.074}, "sites": [["Ba", "8c", 0.25, 0.25, 0.25], ["Sc", "4a", 0, 0, 0], ["Ge", "4b", 0.5, 0.5, 0.5], ["O", "24e", 0.2624, 0, 0]], "relaxed_in": "r²SCAN", "starting_structure": "a calculated one from the Alexandria database"}, "ground_state": {"method": "r²SCAN", "program": "dft", "energy_above_hull_meV_per_atom": 87, "magnetic_order": "ferromagnetic"}, "notes_on_the_results": {"notes": ["No d or f shell in it has a moment of over 0.25 μB, so the model takes the atoms with the largest moments for its spins. Such moments needn't act as rigid spins, so its temperatures may be far off.", "An oxide or a halide without a gap is often a false metal, whose couplings can be far from the real crystal's.", "In this calculation it is a metal.", "All of one atom's couplings add up to: O +41.5 meV. The model fades them out between 12 and 24 Å, and each sum is of the faded ones, though the chief couplings are given whole.", "In the model this order is stable against every small turn, so no spiral, canting or other order lies lower.", "Moments this small change their size as they turn, which the model leaves out, so the temperatures may be wrong by a factor of two or more. Couplings that oppose this order cancel 34% of those that favour it. The Monte Carlo's figure is sensitive to errors in that share.", "The magnons are from linear spin-wave theory without anisotropy. The higher magnons would be broadened by the electrons' spin flips. The model holds these small moments at a fixed size, so its magnons may be far off.", "The response is on a k-mesh of 729 points, with a smearing of 0.1 eV.", "A metal's distant couplings converge slowly. In our test on 142 metals of up to 16 atoms, by the force theorem, a k-mesh 1.5 times as fine, with the couplings faded out by 36 Å, changed the mean-field temperature by a median 1%. It changed those stiffnesses and magnon speeds that we would give as values by a median 3%, and one in ten by over 14%, and it reversed the order's stability against small turns in 9 of the metals.", "The remaining notes are on the crystal's structure and ground state.", "The crystal's carriers and moments are those of holes in its anions' p bands. A functional without exact exchange spreads such holes too far, and so can a hybrid on the same symmetric structure. A real crystal would probably trap them, on single anions or in bonds between two, and not be a magnetic metal."]}, "run_times": {"this_property": ["r²SCAN single point (10 atoms, 5×5×5 k-mesh, spin-polarised, light settings): 11 s on 4 vCPUs (Intel Xeon).", "r²SCAN single point with exchange couplings (10 atoms, 9×9×9 k-mesh, spin-polarised): 12 min on 4 vCPUs (Intel Xeon).", "UppASD, classical Heisenberg Monte Carlo temperature scan with the model's ground state and spin waves (6 spins and 7,890 couplings per cell, supercells of some thousands of spins): 6.3 min on 4 vCPUs (AMD EPYC).", "Together these used 74 vCPU-minutes."]}}